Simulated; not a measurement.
{"property": "core-level binding energies and their shifts (XPS)", "surface": "α-cristobalite SiO₂(101) with 4.9 single silanols per nm²", "species": "What this step leaves on the surface.", "step": "Oxidant's insertion, on α-cristobalite SiO₂(101) with 4.9 single silanols per nm²: first SiMe₂(NMe₂)₂ binds at O–H and loses NMe₂ as HNMe₂; and in this step O₃ enters a C–H bond of the grafted group's Me", "equation": "O–SiMe₂(NMe₂)* + O₃ → O–SiMe(NMe₂)(CH₂–OOOH)*", "notation": "A star marks what is bound to the surface. The atoms before a grafted atom count the surface's hydrogens that its ligands have taken, and it may be bonded to more. Me is methyl and NMe₂ is dimethylamido.", "molecules": ["SiMe₂(NMe₂)₂, bis(dimethylamino)dimethylsilane", "O₃, ozone"], "structure_from": "r²SCAN+rVV10 in our DFT code relaxed it, after a search with a learned potential. In that functional the step's energy is -2.06 eV, where a negative one is downhill. That doesn't show that the step occurs, and the product may have lower forms.", "series": ["Core levels after a step on α-cristobalite SiO₂(101) with 4.9 single silanols per nm²: first a precursor of Si binds at O–H and loses NMe₂ as HNMe₂; and in this step O₃ enters a C–H bond of the grafted group's Me, changing the rest of the precursor", "Core levels after a step on α-cristobalite SiO₂(101) with 4.9 single silanols per nm²: first SiMe₂(NMe₂)₂ binds at O–H and loses NMe₂ as HNMe₂; and in this step O₃ enters a C–H bond of the grafted group's L, changing which ligand L reacts"], "slab": "The slab was cut from the bulk crystal, with two sheets of tetrahedra. Its lowest layers are held at the bulk's places, and their cut bonds are capped with H. Its top was annealed with the learned potential PET-MAD-S 1.6, and r²SCAN+rVV10 then chose among several forms. Here its cell has 67 O, 33 Si, 27 H, 4 C and N in all, on 1.63 nm², which makes 0.61 of the added species per nm².", "definition": "A binding energy is the energy that takes one electron out of that atom's core shell, with the other electrons relaxed and the nuclei held, as in the main line of an X-ray photoelectron spectrum (XPS). It counts from the clean face's vacuum level, with the substrate's own lines held where they are on the clean face, as spectra are aligned in practice. A measured spectrum counts from the sample's Fermi level, and so lies several eV lower, so it's the distances between the lines here, the substrate's included, that compare with one. A shift is this line less the other, so that a positive one is a higher binding energy. Its initial-state part is the change in the depth of the shell's Kohn–Sham level without a hole, and its final-state part is the rest, which is negative where the hole is better screened. Satellites, multiplets and vibrations are left out.", "method": "Plane-wave PAW DFT in VASP 6.6.1, in r²SCAN, HSE06 and PBEsol, all on that one structure, with a cutoff of 450 eV, real-space projectors, Gaussian smearing of 0.05 eV, the Γ point, and the Coulomb kernel cut off across the vacuum. The PAW files are O, Si_GW, H, C and N_GW. Each energy is the difference of two self-consistent total energies, with and without the hole (ΔSCF). The hole is spherical and has no spin, and the rest of the core is frozen. The runs have no spin. The electron leaves the slab. Our own classical correction turns the thin slab, with a hole in every cell, into a thick solid with one hole. It treats the hole as a charge in a layered dielectric (after Komsa and Pasquarello, Phys. Rev. Lett. 110, 095505, 2013), whose permittivity is the slab's own answer to a field in r²SCAN. With a hole the bands' fillings are held, with few or no empty bands, so VASP's warnings of too few bands and of their order are expected. The energy is minimised until a step gains under 3 meV, or for at most 16 steps (twice, if those still gain over 30), in PBEsol from the ground state's orbitals, and then in each other functional from the last one's. That aims at the state which grows out of the ground state, though where the hole pulls an empty level down, electrons can drift into it. Charges are Bader's, from critic2, and count the hole's own. They're only a rough guide to a shift, since a hole makes its atom's basin swell, and the border between two atoms of one element moves easily. So a species' gain of Bader electrons overstates what the hole draws from the slab, most of all where its atom is bonded to the surface. A bond here is a distance within about 0.4 Å of the sum of two covalent radii. For H that is 0.3 Å, so a line's fragment may be named without an H that bridges to the surface.", "scale": "The calculation gives only differences, so each functional is made to match one measured line of each element, which no shift depends on: Si 2p3/2 at 107.1 eV in SiH4 gas (our estimate from the 107.3 eV that Ozaki et al., 2016 give for Si 2p, which we take for the doublet's centre); O 1s at 539.9 eV in H2O gas (as given by Ozaki et al., 2016); N 1s at 405.52 eV in NH3 gas (as given by Jana and Herbert, 2023); C 1s at 290.84 eV in CH4 gas (as given by Wang and Chong, 2025).", "known_errors": "Our lab check was on OH, water and small molecules on oxides, half of them on TiO₂. r²SCAN missed 14 measured shifts between two lines of one element in one sample by 0.30 eV on average, or 11% of their mean size (HSE06 by 0.31 eV and PBEsol by 0.29 eV), and by 1.1 at most, and had the right sign in 14 of the 14 of 0.2 eV or more. It missed 4 distances between lines of unlike elements by 0.34 eV on average, or 0.16% (HSE06 by 0.26 eV and PBEsol by 0.53 eV), and by 0.5 at most. That met our own marks. It had no case like this one, with such a species on this sort of substrate, so these values' errors may be larger. On the molecules by which we chose the PAW files, r²SCAN's shifts differed on average from those of all-electron PySCF, whose whole core relaxes, by 0.18 eV for Si (7%; 6 molecules; 0.11 eV in the final-state part alone), 0.03 eV for O (2%; 8 molecules; 0.05 eV in the final-state part alone), 0.04 eV for N (1%; 8 molecules; 0.02 eV in the final-state part alone) and 0.05 eV for C (1%; 10 molecules; 0.03 eV in the final-state part alone). In tests on a few insulators and semiconductors, a line moved by 0.03 eV on average and 0.16 at most with the holes twice as far apart, at the same coverage (21 holes, in PBEsol); by 0.03 eV on average and 0.10 at most with a thicker slab (9 holes, in PBEsol); by 0.01 eV on average and 0.08 at most with a finer k-mesh (15 holes, in PBEsol); by 0.03 eV on average and 0.13 at most with a cutoff of 600 eV and exact projectors (9 holes, in r²SCAN). Between our thin slabs of one compound, the distance of the substrate's own lines from each other varies by up to about 0.4 eV (0.7 in SrTiO₃). No shift of a surface species from a free molecule was checked against measurements, and such a one also has the error of the face's vacuum level. The lines are for this coverage, and include the field of the species in the other cells. In three PBEsol tests outside metals, a quarter of the coverage moved a line by 0.14 to 0.37 eV, or 14 to 27% of the species' change to the vacuum level. A line also depends on its structure: bonds 0.02 Å shorter moved one molecule's Hf 4f by 0.22 eV.", "substrate": {"about": "Its own lines are of a hole on one atom near the clean slab's middle, which is only 4 Å under its outermost atoms, moved by their initial-state shifts to the mean of that element's atoms there.", "binding_energy_eV": {"Si 2p3/2": {"r²SCAN": 108.64, "HSE06": 108.69, "PBEsol": 108.4}, "O 1s": {"r²SCAN": 537.97, "HSE06": 537.95, "PBEsol": 537.94}}, "electronic_permittivity_in_the_slab's_middle_in_r²SCAN": 2.2, "change_of_the_vacuum_level_from_the_clean_face's_in_r²SCAN_eV": -0.53}, "lines": [{"line": "Si 2p3/2", "atom": "Si1", "which_is": "Si in C4H12NO3Si, bonded to N and 2 C, and to O of the surface", "atoms_like_it_with_itself": 1, "bond_lengths_ang": {"N": [1.74], "C": [1.85, 1.89], "surface O": [1.63]}, "height_over_the_clean_face's_outermost_heavy_atom_ang": 1.6, "binding_energy_eV": {"r²SCAN": 107.2, "HSE06": 107.24, "PBEsol": 107.11}, "shifts": [{"from": "the substrate's own line", "eV": {"r²SCAN": -1.45, "HSE06": -1.45, "PBEsol": -1.29}, "initial-state_part_in_r²SCAN_eV": -1.05, "final-state_part_in_r²SCAN_eV": -0.4}, {"from": "free SiMe2(NMe2)2's Si bonded to 2 N and 2 C", "eV": {"r²SCAN": 1.26, "HSE06": 1.27, "PBEsol": 1.2}, "initial-state_part_in_r²SCAN_eV": 1.78, "final-state_part_in_r²SCAN_eV": -0.52}], "in_r²SCAN": {"bader_charge_without_and_with_the_hole_e": [2.98, 2.49], "species'_gain_of_bader_electrons_with_the_hole": 0.21, "correction_for_the_hole's_images_already_included_eV": 2.23}}, {"line": "O 1s", "atom": "O2", "which_is": "O in C4H12NO3Si, bonded to H and O", "atoms_like_it_with_itself": 1, "bond_lengths_ang": {"H": [0.98], "O": [1.4]}, "hydrogen_bonds": ["donated to O, 2.01 Å from the H"], "height_over_the_clean_face's_outermost_heavy_atom_ang": 1.1, "doubt": "Its energy was slow to settle, probably as electrons drifted into a level that the hole pulls down. So every functional's value may include some or all of that transfer, and a measured line may be split, or lie higher. ", "binding_energy_eV": {"r²SCAN": 539.54, "HSE06": 539.66, "PBEsol": 539.46}, "shifts": [{"from": "the substrate's own line", "eV": {"r²SCAN": 1.56, "HSE06": 1.7, "PBEsol": 1.52}, "initial-state_part_in_r²SCAN_eV": 1.64, "final-state_part_in_r²SCAN_eV": -0.08}, {"from": "free O3's O bonded to O", "eV": {"r²SCAN": -2.21, "HSE06": -2.1, "PBEsol": -2.31}, "initial-state_part_in_r²SCAN_eV": -0.95, "final-state_part_in_r²SCAN_eV": -1.26}], "in_r²SCAN": {"bader_charge_without_and_with_the_hole_e": [-0.62, -0.39], "species'_gain_of_bader_electrons_with_the_hole": 0.08, "correction_for_the_hole's_images_already_included_eV": 2.19}}, {"line": "N 1s", "atom": "N3", "which_is": "N in C4H12NO3Si, bonded to 2 C and Si", "atoms_like_it_with_itself": 1, "bond_lengths_ang": {"C": [1.47, 1.47], "Si": [1.74]}, "hydrogen_bonds": ["accepted from O, 1.71 Å from the H"], "height_over_the_clean_face's_outermost_heavy_atom_ang": 1.7, "binding_energy_eV": {"r²SCAN": 404.5, "HSE06": 404.56, "PBEsol": 404.65}, "shifts": [{"from": "free SiMe2(NMe2)2's N bonded to 2 C and Si", "eV": {"r²SCAN": 0.85, "HSE06": 0.88, "PBEsol": 0.84}, "initial-state_part_in_r²SCAN_eV": 1.51, "final-state_part_in_r²SCAN_eV": -0.66}], "in_r²SCAN": {"bader_charge_without_and_with_the_hole_e": [-1.52, -1.32], "species'_gain_of_bader_electrons_with_the_hole": 0.12, "correction_for_the_hole's_images_already_included_eV": 2.25}}, {"line": "C 1s", "atom": "C4", "which_is": "C in C4H12NO3Si, bonded to 3 H and N", "atoms_like_it_with_itself": 2, "bond_lengths_ang": {"H": [1.09, 1.09, 1.1], "N": [1.47]}, "height_over_the_clean_face's_outermost_heavy_atom_ang": 1.6, "binding_energy_eV": {"r²SCAN": 291.19, "HSE06": 291.21, "PBEsol": 291.13}, "shifts": [{"from": "free SiMe2(NMe2)2's C bonded to 3 H and N", "eV": {"r²SCAN": 0.15, "HSE06": 0.16, "PBEsol": 0.12}, "initial-state_part_in_r²SCAN_eV": 0.79, "final-state_part_in_r²SCAN_eV": -0.64}], "in_r²SCAN": {"bader_charge_without_and_with_the_hole_e": [0.38, -0.78], "species'_gain_of_bader_electrons_with_the_hole": 0.08, "range_of_the_like_atoms'_initial-state_shifts_from_this_one_eV": [0.0, 0.22], "correction_for_the_hole's_images_already_included_eV": 2.23}}, {"line": "O 1s", "atom": "O5", "which_is": "O in C4H12NO3Si, bonded to C and O", "atoms_like_it_with_itself": 1, "bond_lengths_ang": {"C": [1.41], "O": [1.48]}, "hydrogen_bonds": ["accepted from O, 1.95 Å from the H"], "height_over_the_clean_face's_outermost_heavy_atom_ang": 1.5, "binding_energy_eV": {"r²SCAN": 539.31, "HSE06": 539.47, "PBEsol": 539.31}, "shifts": [{"from": "the substrate's own line", "eV": {"r²SCAN": 1.34, "HSE06": 1.52, "PBEsol": 1.37}, "initial-state_part_in_r²SCAN_eV": 1.9, "final-state_part_in_r²SCAN_eV": -0.56}, {"from": "free O3's O bonded to O", "eV": {"r²SCAN": -2.44, "HSE06": -2.28, "PBEsol": -2.47}, "initial-state_part_in_r²SCAN_eV": -0.68, "final-state_part_in_r²SCAN_eV": -1.76}], "in_r²SCAN": {"bader_charge_without_and_with_the_hole_e": [-0.66, -0.38], "species'_gain_of_bader_electrons_with_the_hole": 0.08, "correction_for_the_hole's_images_already_included_eV": 2.22}}, {"line": "O 1s", "atom": "O6", "which_is": "O in C4H12NO3Si, bonded to 2 O", "atoms_like_it_with_itself": 1, "bond_lengths_ang": {"O": [1.4, 1.48]}, "height_over_the_clean_face's_outermost_heavy_atom_ang": 1.9, "doubt": "Its energy was slow to settle, probably as electrons drifted into a level that the hole pulls down. So every functional's value may include some or all of that transfer, and a measured line may be split, or lie higher. ", "binding_energy_eV": {"r²SCAN": 540.26, "HSE06": 540.46, "PBEsol": 540.27}, "shifts": [{"from": "the substrate's own line", "eV": {"r²SCAN": 2.29, "HSE06": 2.51, "PBEsol": 2.32}, "initial-state_part_in_r²SCAN_eV": 2.93, "final-state_part_in_r²SCAN_eV": -0.64}, {"from": "free O3's O bonded to 2 O", "eV": {"r²SCAN": -7.04, "HSE06": -7.06, "PBEsol": -6.98}, "initial-state_part_in_r²SCAN_eV": -4.66, "final-state_part_in_r²SCAN_eV": -2.38}], "in_r²SCAN": {"bader_charge_without_and_with_the_hole_e": [-0.06, 0.01], "species'_gain_of_bader_electrons_with_the_hole": 0.1, "correction_for_the_hole's_images_already_included_eV": 2.22}}, {"line": "C 1s", "atom": "C7", "which_is": "C in C4H12NO3Si, bonded to 2 H, O and Si", "atoms_like_it_with_itself": 1, "bond_lengths_ang": {"H": [1.1, 1.1], "O": [1.41], "Si": [1.89]}, "height_over_the_clean_face's_outermost_heavy_atom_ang": 2.2, "binding_energy_eV": {"r²SCAN": 291.57, "HSE06": 291.66, "PBEsol": 291.56}, "shifts": [{"from": "free SiMe2(NMe2)2's C bonded to 3 H and Si", "eV": {"r²SCAN": 1.99, "HSE06": 2.06, "PBEsol": 1.92}, "initial-state_part_in_r²SCAN_eV": 2.68, "final-state_part_in_r²SCAN_eV": -0.69}], "in_r²SCAN": {"bader_charge_without_and_with_the_hole_e": [-0.18, -0.83], "species'_gain_of_bader_electrons_with_the_hole": 0.09, "correction_for_the_hole's_images_already_included_eV": 2.26}}, {"line": "C 1s", "atom": "C8", "which_is": "C in C4H12NO3Si, bonded to 3 H and Si", "atoms_like_it_with_itself": 1, "bond_lengths_ang": {"H": [1.09, 1.09, 1.09], "Si": [1.85]}, "height_over_the_clean_face's_outermost_heavy_atom_ang": 2.6, "binding_energy_eV": {"r²SCAN": 290.13, "HSE06": 290.16, "PBEsol": 290.15}, "shifts": [{"from": "free SiMe2(NMe2)2's C bonded to 3 H and Si", "eV": {"r²SCAN": 0.55, "HSE06": 0.57, "PBEsol": 0.52}, "initial-state_part_in_r²SCAN_eV": 1.04, "final-state_part_in_r²SCAN_eV": -0.49}], "in_r²SCAN": {"bader_charge_without_and_with_the_hole_e": [-0.78, -1.43], "species'_gain_of_bader_electrons_with_the_hole": 0.08, "correction_for_the_hole's_images_already_included_eV": 2.3}}, {"line": "O 1s", "atom": "O9", "which_is": "surface O bonded to Si, and to Si of the species", "atoms_like_it_with_itself": 1, "bond_lengths_ang": {"Si": [1.61], "species Si": [1.63]}, "height_over_the_clean_face's_outermost_heavy_atom_ang": 0.0, "binding_energy_eV": {"r²SCAN": 537.81, "HSE06": 537.76, "PBEsol": 537.79}, "shifts": [{"from": "the substrate's own line", "eV": {"r²SCAN": -0.17, "HSE06": -0.19, "PBEsol": -0.15}, "initial-state_part_in_r²SCAN_eV": -0.08, "final-state_part_in_r²SCAN_eV": -0.09}], "in_r²SCAN": {"bader_charge_without_and_with_the_hole_e": [-1.63, -0.91], "correction_for_the_hole's_images_already_included_eV": 2.11}}], "agreement_of_the_functionals": {"shifts_whose_sign_they_agree_on": 13, "shifts_whose_sign_they_disagree_on": 0, "their_mean_span": "0.12 eV, or 7% of the shifts' mean size"}, "clean_face's_top_atoms'_binding_energies_in_r²SCAN_eV": ["O bonded to H and Si, 0.3 Å deep: 538.52", "Si bonded to 4 O, 1.4 Å deep: 108.74", "O bonded to 2 Si, 1.3 Å deep: 538.13", "Si bonded to 4 O, 1.8 Å deep: 108.64", "O bonded to 2 Si, 1.9 Å deep: 538.04", "Si bonded to 4 O, 2.3 Å deep: 108.73", "O bonded to 2 Si, 2.9 Å deep: 537.98", "Si bonded to 4 O, 2.9 Å deep: 108.63"], "structure": {"about": "In Å, with z along the outward normal. The atoms with lines are numbered, and the rest of the species and the slab's nearest atoms follow.", "cell_ang": [[12.857, 0.0, 0.0], [-2.052, 12.692, 0.0], [0.0, 0.0, 22.0]], "atoms": ["Si1 0.00 0.00 0.00", "O2 -0.08 4.46 -0.50", "N3 -1.57 -0.73 0.15", "C4 -1.61 -2.20 0.02", "O5 -1.17 2.45 -0.06", "O6 -1.10 3.90 0.28", "C7 -0.10 1.79 0.59", "C8 1.31 -0.88 0.96", "O9 0.43 -0.02 -1.57", "H -0.21 1.86 1.68", "H 0.85 2.26 0.31", "H -0.55 4.62 -1.34", "H 2.28 -0.38 0.85", "H 1.43 -1.90 0.58", "H 1.07 -0.94 2.02", "C -2.47 -0.28 1.21", "H -2.48 0.80 1.28", "H -2.20 -0.70 2.19", "H -3.49 -0.61 0.98", "H -0.91 -2.52 -0.76", "H -2.61 -2.52 -0.26", "H -1.34 -2.70 0.95", "Si 0.61 0.73 -2.98", "H -2.53 -0.38 -1.22", "H -2.82 2.73 -1.06", "O -1.82 4.87 -2.89", "O -1.25 9.13 -1.86", "O 0.66 5.04 -3.60", "O 0.84 -0.38 -4.14", "O -0.73 1.56 -3.34", "O 1.87 1.75 -2.89", "O -3.26 -0.26 -1.89", "H -0.32 9.26 -1.62", "Si -0.81 5.64 -3.90", "O -3.49 3.24 -1.53", "O -2.40 -2.30 -3.42", "Si -3.13 3.88 -2.97", "O 2.42 6.13 -1.92", "Si -1.53 8.58 -3.36", "O -3.09 8.22 -3.56", "O -0.70 7.21 -3.59", "O 0.95 11.09 -3.35", "Si 2.21 5.43 -3.38", "Si -3.27 -0.94 -3.35", "O -5.61 8.03 -2.90", "O 1.88 9.47 -1.59"]}, "run_times": ["the ground state of a slab in VASP, in PBEsol and then r²SCAN and then HSE06, with its answer to a field (132 atoms): 1,616 s on 16 vCPUs (AMD EPYC).", "a core hole of a slab in VASP, in PBEsol and then r²SCAN and then HSE06, 9 runs (132 atoms): 593 to 1,226 s each on 16 vCPUs (AMD EPYC, Intel Xeon)."]}